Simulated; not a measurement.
{"step": "CH3CHCH2* → CH3CHCH* + H*", "face": "Mo(111)", "about": "Part of a network of reactions for the thermal atomic layer deposition of Mo on itself. The slab was cut from the crystal at rev-vdW-DF2's lattice (a = 3.149 Å), and is 9.7 Å thick, with its lowest 50% of atoms held. In rev-vdW-DF2 its surface energy is 8% above that of the lowest face that was tried, (110). In rev-vdW-DF2's tests of this slab with Cl, CO and an adatom, a finer k-mesh than the energies' moved an energy of adsorption by up to 0.03 eV (1.5%), a wider cell (where the site was the same) by 0.010 eV (0.6%), and more held layers by 0.06 eV (3.7%), where the percentages are of those energies' mean size.", "method": "Plane-wave PAW DFT in our DFT code. rev-vdW-DF2 made the structures and vibrations, from starts that learned potentials proposed, and r²SCAN+rVV10, optB88-vdW and RPBE are single points on those structures. optB88-vdW is close kin to rev-vdW-DF2, so their agreement shows little, and RPBE has no dispersion, so it binds large fragments too weakly. A star marks what is adsorbed. Each fragment is alone in its cell on a clean face, where a film that grows is crowded and rough. Energies are electronic, with no zero-point energy unless they say so. The slab is Mo84, with its lowest 42 atoms held, in a cell of 1.20 nm² by 27.5 Å, with a dipole correction. Its k-mesh is 2×2 shifted for structures and 3×3 shifted for energies, which are extrapolated from a Gaussian smearing of 0.2 eV. Each energy had a search for lower electronic states. rev-vdW-DF2's also tested for a magnet, and the other methods have spin only where it found one. Wavenumbers are with the slab held still, so by the reduced mass the stretch of a bond to one of its atoms is too low, by up to about half where that atom is much the lighter. Reactants and products are each at their lowest found, and apart, from runs that aren't among those timed here. Free molecules and solids were relaxed in rev-vdW-DF2 too, in cells and meshes of their own, and each method has one cutoff for them and the slab. Atoms count as bonded within 1.22 times the sum of their covalent radii plus 0.1 Å, and hollows of different stacking aren't told apart.", "search": "The learned potential PET-MAD began 18 scans and 40 guesses with the bonds half made, and refined the lowest, which it also tried at 24 other places. Another learned potential climbed from 32 copies of the lowest tops. DFT tried 3 of the lowest paths, and a lower one may exist. Moves between sites and conformers are taken to be faster than the step. One calculator jumped between all these structures, which is the likely cause of any warning on its trajectory's energy.", "known_errors": ["Against 15 barriers of small molecules on Ru, Rh, Ir and NiAl, derived from measurements (three are those of functionals that match molecular beams, one of them RPBE), the mean absolute error was 0.41 eV (46% of the mean size) in rev-vdW-DF2, 0.50 (55%) in r²SCAN+rVV10, 0.35 (39%) in optB88-vdW and 0.16 (18%) in RPBE. On average rev-vdW-DF2 put the 7 from the gas 0.56 eV (77%) too low, the 5 splittings on the surface 0.29 eV (31%) too low and the 3 recombinations 0.28 eV (22%) too high. In rev-vdW-DF2, 29 differences between them of over 0.2 eV (0.87 on average) were 58% off, and 86% had the right sign. So rev-vdW-DF2 missed our pass mark (0.2 eV and 25%, with differences under 50% off and 85% right in sign). RPBE met it. Trends between faces are barely tested. No measured case had a halogen, a precursor or a large ligand, or was on Mo or a silicide.", "A random 162 steps were searched again on PET-MAD alone, about three times as hard and from another seed. In rev-vdW-DF2 its top was over 0.1 eV lower (about 14% of a typical barrier) in 24, and that much higher in 11. Only 10 of the lower ones were converged saddles that lead to the products, and those were at most 0.5 eV lower.", "As a test of the program alone, VASP made r²SCAN+rVV10 single points on the same structures for 1099 steps of smaller fragments without spin. Its barriers differed from our DFT code's by a mean 0.004 eV (0.6% of their mean size), and by at most 0.03."], "outcome": "The top is a saddle that was converged on DFT's forces, with a negative curvature along its mode. DFT relaxations from its two sides gave the structures before and after it. Those could stop at 0.05 eV/Å, so either may be a shelf and no true minimum.", "top_above_the_reactants_eV": {"rev-vdW-DF2": 0.66, "r²SCAN+rVV10": 0.7, "optB88-vdW": 0.71, "RPBE": 0.67, "range": "0.05 eV, 7% of their mean size (0.05 eV without RPBE)"}, "top_above_the_free_molecule_eV": {"rev-vdW-DF2": -0.86, "r²SCAN+rVV10": -1.07, "optB88-vdW": -0.75, "RPBE": 0.13, "range": "1.20 eV, 171% of their mean size (0.32 eV without RPBE)", "signs": "differ, but only by RPBE's"}, "reaction_energy_eV": {"rev-vdW-DF2": -0.12, "r²SCAN+rVV10": -0.18, "optB88-vdW": -0.11, "RPBE": -0.13, "range": "0.07 eV, 52% of their mean size (0.07 eV without RPBE)", "signs": "agree"}, "rates": {"about": "By transition-state theory, at kT/h over the highest in free energy of the top and the two sides, with no tunnelling, diffusion or count of equivalent paths. Where two fragments meet, a constant is per site, and is to be multiplied by both coverages. The adsorbate's atoms vibrate harmonically on a rigid slab, with imaginary modes and those under 50 cm⁻¹ raised to that, which understates the entropy of what is loosely bound.", "°C": [200, 300, 400], "forward": {"rev-vdW-DF2_zero_point_change_to_the_top_eV": -0.16, "rev-vdW-DF2_prefactor_over_the_top_at_300_°C_per_s": "8.7e+12", "log10_rate_constant_per_s": {"rev-vdW-DF2": [7.6, 8.6, 9.3], "r²SCAN+rVV10": [7.2, 8.3, 9.0], "optB88-vdW": [7.0, 8.1, 8.9], "RPBE": [7.5, 8.5, 9.2], "range": [0.6, 0.5, 0.4], "range_without_RPBE": [0.6, 0.5, 0.4]}}, "backward": {"rev-vdW-DF2_zero_point_change_to_the_top_eV": -0.02, "rev-vdW-DF2_prefactor_over_the_top_at_300_°C_per_s": "7.3e+12", "log10_rate_constant_per_s": {"rev-vdW-DF2": [4.7, 6.2, 7.2], "r²SCAN+rVV10": [3.8, 5.4, 6.5], "optB88-vdW": [4.3, 5.8, 6.9], "RPBE": [4.6, 6.1, 7.1], "range": [0.9, 0.8, 0.7], "range_without_RPBE": [0.9, 0.8, 0.7]}}, "from_the_gas": {"about": "Of an ideal gas that is trapped at every collision, and then either leaves or takes this step, on 15 sites a nm².", "collisions_per_site_and_s_at_10_Pa": [12000.0, 11000.0, 10000.0], "log10_chance_per_collision": {"rev-vdW-DF2": [0.0, 0.0, 0.0], "r²SCAN+rVV10": [0.0, 0.0, 0.0], "optB88-vdW": [0.0, 0.0, 0.0], "RPBE": [-4.3, -4.3, -4.2], "range": [4.3, 4.3, 4.2], "range_without_RPBE": [0.0, 0.0, 0.0]}}}, "in_rev-vdW-DF2": {"apart": {"CH3CHCH2*": "C to 2 Mo (×2); H to 1 Mo", "CH3CHCH*": "C to 2 Mo (×2); H to 1 Mo", "H*": "H to 2 Mo"}, "along_the_path": {"before": {"eV_against_the_top_on_the_structures_mesh": -0.65, "parting_C1–H2_Å": 1.13, "bonded": "C to 2 Mo (×2); H to 1 Mo"}, "top": {"eV_against_the_top_on_the_structures_mesh": 0.0, "parting_C1–H2_Å": 1.66, "bonded": "C to 2 Mo (×2); H to 1 Mo (×2)"}, "after": {"eV_against_the_top_on_the_structures_mesh": -0.84, "parting_C1–H2_Å": 3.04, "bonded": "C to 2 Mo (×2); H to 2 Mo; H to 1 Mo"}}, "at_the_top": {"bonds_to_the_slab_Å": {"C1–Mo(s)": [2.09, 2.31], "H2–Mo(s)": [1.83], "C4–Mo(s)": [2.28, 2.39], "H5–Mo(s)": [2.04]}, "own_bonds_Å": {"C1–H3": 1.11, "C1–C4": 1.44, "C4–H5": 1.16, "C4–C6": 1.52, "C6–H7": 1.1, "C6–H8": 1.1, "C6–H9": 1.11}, "bader_charge_e": -0.92, "bader_charges_e": {"C1": -0.45, "H2": -0.18, "H3": 0.03, "C4": -0.31, "H5": -0.02, "C6": 0.02, "H7": 0.01, "H8": -0.0, "H9": -0.01}, "work_function_eV": {"clean": 4.27, "with_it": 3.99}, "d_band_centre_of_the_bonded_atoms_when_clean_eV": -0.13, "largest_move_of_a_slab_atom_Å": 0.15, "wavenumbers_cm-1": "1063i 91 126 182 201 277 341 389 515 556 755 890 909 984 1051 1117 1182 1275 1353 1409 1420 1523 2332 2871 2887 2945 2981", "structure_Å": "C1 0.00 0.00 1.45; H2 -1.02 1.30 1.27; H3 -0.31 -0.71 2.24; C4 1.33 0.53 1.58; H5 1.28 1.69 1.52; C6 2.24 0.05 2.69; H7 1.90 0.42 3.68; H8 2.26 -1.06 2.72; H9 3.28 0.38 2.55; Mo(s) 1.01 -0.46 -0.58; Mo(s) -1.58 0.02 0.08; Mo(s) 2.70 1.54 0.07"}}, "notes": ["No barrier was sought between the gas and its adsorbed state."], "run_times": ["a search for a fragment's poses with the learned potential PET-MAD (93 atoms): 616 s on 16 vCPUs (Intel Xeon).", "a search for a step's saddles with the learned potential PET-MAD (93 atoms): 758 s on 16 vCPUs (AMD EPYC).", "rev-vdW-DF2 search for a saddle and its ends in our DFT code, with the learned potential PET-MAD choosing the steps, 2 runs (93 atoms): 926 to 978 s each on 16 vCPUs (AMD EPYC, Intel Xeon).", "rev-vdW-DF2 relaxation of a slab in our DFT code (84 atoms): 71 s on 16 vCPUs (Intel Xeon).", "rev-vdW-DF2 single point on a slab in our DFT code, with a search for lower electronic states, 3 runs (84 to 93 atoms): 73 to 595 s each on 16 vCPUs (AMD EPYC, Intel Xeon).", "r²SCAN+rVV10 single point on a slab in our DFT code, with a search for lower electronic states, 2 runs (84 to 93 atoms): 220 to 234 s each on 16 vCPUs (AMD EPYC).", "optB88-vdW single point on a slab in our DFT code, with a search for lower electronic states, 2 runs (84 to 93 atoms): 70 to 87 s each on 16 vCPUs (AMD EPYC).", "RPBE single point on a slab in our DFT code, with a search for lower electronic states, 2 runs (84 to 93 atoms): 62 to 80 s each on 16 vCPUs (AMD EPYC).", "searches for saddles and their ends with a learned potential, and not DFT (93 atoms): 29 s on one shared H100.", "rev-vdW-DF2 force constants of an adsorbate by finite differences in our DFT code, 2 runs (93 atoms): 630 to 652 s each on 16 vCPUs (AMD EPYC)."]}